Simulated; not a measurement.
{"formula": "PdTe2", "space_group": "P-3m1", "property": "the band gap in LAK, TASK, mTASK or HLE17, semilocal stand-ins for a hybrid", "method": {"name": "a meta-GGA made for gaps, starting from the crystal as relaxed in r²SCAN+rVV10", "program": "VASP 6.6.1", "settings": {"functional": "HLE17"}, "run_in": "HLE17", "in_general": "Each meta-GGA is self-consistent on the ground state's structure and magnetic order, without spin–orbit coupling. Against measured gaps, our mean signed errors for s–p semiconductors and for insulators over 4.5 eV were: TASK +0.1 and −0.5 eV, mTASK +0.4 and +0.5, LAK −0.2 and −2.4, HLE17 −0.3 and −1.7, and r²SCAN −0.6 and −2.5. All were low for oxides with empty d shells, and TASK averaged −0.7 in oxides and fluorides. VASP gives the levels, and our own scripts find the band edges. Any check in GPAW calls Libxc through a wrapper of our own for LAK and HLE17, and makes some of its PAW files afresh.", "caveats": ["HLE17's authors scaled its exchange and correlation empirically, partly to match semiconductors' measured band gaps, and this crystal may have been among those used."]}, "structure": {"cell": {"a": 4.052, "c": 5.161}, "sites": [["Pd", "1a", 0, 0, 0], ["Te", "2d", "1/3", "2/3", 0.2658]], "relaxed_in": "r²SCAN+rVV10", "starting_structure": "a measured one from the Crystallography Open Database"}, "values": {"band_gap_in_HLE17_in_eV": 0, "excess_of_the_least_direct_gap_over_the_band_gap_in_HLE17_in_eV": null}, "notes_on_the_results": {"notes": ["Band gap in HLE17, by VASP, on the structure that r²SCAN+rVV10 gave: none, so it is a metal. It was run without spin, as the ground state has no moments, so a gap that needs moments, as a Mott insulator's does, would be missed.", "Band gap in r²SCAN+rVV10 itself, by our DFT code in the ground state: none, so it is a metal."]}, "run_times": {"this_calculation": ["VASP, HLE17 ground state and band-edge search (3 atoms, 384 k-points): 2.4 min on 16 vCPUs (AMD EPYC)."]}}